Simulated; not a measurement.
{"material": "amorphous SiO₂/largely crystalline HfO₂ with an oxide layer of 75% C and 25% Lu", "family": "dipole layers between amorphous silica and largely crystalline hafnia", "design": {"dopant": "Lu", "codopant": "C", "share": 75}, "added_cations_1e14_per_cm2": {"C": 5.44, "Lu": 1.81}, "method": "Learned potentials made this structure. NEP89 quenched the two films, and PET-MAD relaxed them, and then, with every mass set to 25 u, melted the middle of the stack at 5000 K, held it at 3200 K for 4.5 ps, cooled it to 1400 K in 9 ps and then to 100 K, and relaxed it. r²SCAN at 500 eV (PAW, Γ point, dipole correction) then relaxed it for up to 12 steps, towards 0.12 eV/Å. Atoms tagged 0 stayed where the potentials put them, and those tagged 2 moved as one body. The undoped stacks' and crystalline oxides' values were calculated beforehand in the DFT code, with the same PAW files. A threshold shift is the vacuum step of a blank, which is the same stack with a layer of HfO₂, less this stack's. In trials with C alone, no chain of bonds joined the silica to the hafnia in 12 of 16 cells. The shift of such a cell is that of two separate faces with the oxide between them, and not of a bonded gate stack. About half of the carbon was free CO₂.", "check_against_measurements": "This method missed its check: for six elements, differences between mean shifts were 0.32 V off, where 0.25 was allowed and predicting no change gives 0.44. That supports a large change's direction, and not its size. The other quantities are unchecked. No measured shift was compared for C. No measured shift was compared for Lu.", "limits": "There is no silicon channel, gate metal or fixed charge, and the layer was put at the interface by hand. The potentials have no explicit long-range electrostatics. PET-MAD's energies favour large dipoles more than r²SCAN's do, so it probably exaggerates differences between layers. The slab's free faces can set its gap. The melt's height is fixed by an assumed volume for each oxide, which the added thickness mostly repeats.", "note": "This is one small glass. Its step scatters from glass to glass by 0.6 to 1.2 V, depending on the layer, so only the mean of many is a prediction. A state's shares are as the DFT code divides it among the atoms, and another division would give other shares.", "zero_of_the_shifts": "The blank only adds HfO₂ to HfO₂, which should shift nothing, yet its vacuum step lies 0.26 ± 0.05 V from that of the stack with no layer, for an unknown cause. So the zero of these shifts is unsure by about that much, and those from the blank were mostly more negative than the measured ones.", "threshold_shift_of_all_cells_V": {"mean": -0.466, "standard_error": 0.112, "cells": 119, "mean_from_the_stack_with_no_layer": -0.196}, "r2SCAN": {"vacuum_step_hafnia_less_silica_eV": -1.811, "slab_gap_eV": 4.225, "highest_filled_state_shares": {"Si": 0.02, "O": 0.92, "Hf": 0.01, "C": 0.0, "Lu": 0.04}, "lowest_empty_state_shares": {"Si": 0.0, "O": 0.4, "Hf": 0.6, "C": 0.0, "Lu": 0.0}, "threshold_shift_V": 0.563, "largest_force_left_eV_per_angstrom": 0.813, "dopants": {"C": {"effective_coordination_number": 2.13, "oxygen_bond_angstrom": 1.18, "share_of_its_oxygens_on_Si": 0.0, "share_of_its_oxygens_on_Hf": 0.23}, "Lu": {"effective_coordination_number": 4.9, "oxygen_bond_angstrom": 2.181, "share_of_its_oxygens_on_Si": 0.22, "share_of_its_oxygens_on_Hf": 0.78}}, "Si_O_Si_bridges": 47, "oxygens_on_one_Si": 2, "O_O_bonds": 0}, "structure_from_the_learned_potentials": {"cell_angstrom": [10.5, 10.5, 30.0], "elements": "Si O O O O O O Si O Si O O Si O Si Si O O O O O O O Si O Si Si Si O Si O O Si O Si O O O Si Si O O O O O O Si Si O O O O O O Si Si O O O O O Si Si O O O O Si O Si O Si Hf O O Hf O O Hf Hf Hf O O Hf O O Hf O O O O O O Hf Hf O O Hf O O O O O O O O Hf O O Hf O O Hf Hf O O Hf O O O O O O Hf O Hf O O O Hf O O O Hf Hf Hf Hf O O O O O Hf Hf O O O C C O O O Lu C Lu C O O O O O O O C O O C", "tags": "11101010101011101001100101010110001111101001011000011100110100110100000121111222111222112121221211121112111222122122121122212111121221212121222211111111111111111111111", "positions_angstrom": [[6.881, 3.609, 13.454], [2.144, 10.343, 11.414], [4.338, 9.305, 19.088], [4.388, 4.452, 6.153], [2.54, 7.679, 11.636], [7.135, 4.186, 6.086], [2.159, 2.47, 11.875], [8.097, 5.47, 6.462], [6.529, 2.496, 12.303], [2.338, 1.19, 5.897], [6.314, 1.3, 9.925], [5.652, 2.505, 7.53], [5.514, 7.27, 9.7], [6.955, 6.541, 9.936], [9.008, 4.62, 11.664], [0.326, 8.301, 8.522], [8.068, 8.421, 11.713], [5.387, 7.601, 8.131], [7.51, 8.94, 7.064], [6.536, 10.346, 12.248], [3.859, 6.004, 12.924], [2.685, 3.723, 7.865], [7.8, 0.941, 7.655], [1.361, 3.616, 11.031], [9.202, 10.196, 5.509], [5.984, 1.199, 11.545], [0.176, 9.542, 5.84], [3.222, 6.225, 11.462], [9.549, 5.746, 5.761], [2.964, 1.224, 11.207], [9.394, 6.201, 11.529], [5.148, 8.707, 5.869], [6.307, 1.23, 8.302], [0.181, 9.492, 7.454], [1.611, 8.854, 11.087], [6.142, 5.016, 13.12], [9.534, 8.032, 9.489], [4.305, 6.346, 10.251], [7.374, 5.162, 9.21], [5.132, 10.328, 6.125], [8.418, 4.074, 13.07], [1.743, 5.409, 5.925], [5.978, 4.854, 8.367], [2.203, 5.014, 11.056], [0.517, 6.892, 7.732], [3.275, 1.604, 9.643], [5.305, 6.296, 13.638], [0.481, 6.482, 6.158], [0.49, 7.967, 5.372], [2.345, 2.781, 5.44], [3.814, 0.568, 5.58], [5.623, 8.617, 10.588], [1.567, 8.692, 9.468], [10.408, 3.837, 11.625], [2.765, 4.144, 6.295], [6.256, 7.944, 6.8], [8.021, 4.25, 10.389], [5.906, 7.73, 13.053], [8.501, 5.274, 8.037], [4.402, 1.096, 11.874], [6.557, 0.323, 5.462], [7.849, 10.387, 6.393], [6.517, 8.755, 11.951], [0.14, 8.594, 11.731], [1.267, 0.123, 5.268], [1.093, 2.927, 9.568], [5.297, 0.058, 7.751], [2.272, 2.344, 8.611], [1.971, 1.234, 7.481], [5.749, 4.013, 6.976], [7.004, 6.656, 6.181], [9.378, 7.766, 11.099], [9.994, 2.26, 24.297], [9.733, 1.751, 15.736], [7.129, 4.025, 20.94], [0.601, 5.664, 20.557], [1.903, 0.526, 21.071], [3.596, 4.009, 24.724], [2.154, 7.508, 23.202], [4.744, 5.757, 24.29], [3.334, 3.983, 18.964], [4.542, 0.861, 15.891], [4.628, 4.006, 20.51], [9.992, 5.76, 24.306], [5.994, 5.758, 22.705], [6.036, 0.507, 24.671], [0.554, 2.357, 20.54], [2.002, 2.292, 19.044], [8.844, 7.511, 24.732], [1.857, 9.306, 19.102], [8.848, 0.516, 24.732], [4.53, 6.064, 18.886], [8.845, 4.008, 24.727], [4.743, 9.255, 24.296], [0.487, 9.281, 20.591], [0.744, 9.253, 22.72], [8.472, 9.966, 14.269], [8.342, 4.052, 19.213], [6.69, 8.339, 16.924], [0.787, 4.011, 24.67], [4.575, 7.527, 20.911], [0.832, 3.41, 15.48], [1.918, 7.505, 21.017], [3.272, 9.256, 22.908], [9.57, 2.292, 18.952], [9.156, 6.494, 15.795], [3.145, 7.555, 19.397], [8.523, 2.261, 22.908], [0.788, 0.51, 24.67], [7.409, 7.51, 23.198], [9.599, 5.799, 19.01], [3.596, 7.508, 24.723], [9.995, 9.259, 24.307], [5.73, 5.807, 20.594], [8.522, 9.262, 22.921], [3.268, 5.758, 22.907], [8.48, 0.606, 19.348], [0.75, 2.259, 22.715], [4.598, 0.509, 20.98], [7.164, 0.456, 20.951], [0.742, 5.763, 22.718], [3.275, 2.257, 22.913], [6.037, 4.015, 24.67], [5.751, 2.224, 20.555], [3.596, 0.506, 24.726], [5.676, 9.254, 20.656], [1.893, 3.997, 21.052], [7.085, 5.988, 19.121], [9.942, 7.474, 20.939], [7.41, 0.511, 23.204], [9.88, 4.018, 20.746], [8.521, 5.761, 22.917], [6.036, 7.504, 24.666], [8.525, 7.454, 19.571], [7.407, 4.011, 23.198], [3.168, 0.491, 19.505], [4.743, 2.258, 24.303], [0.137, 9.327, 14.789], [5.997, 2.264, 22.72], [4.509, 1.941, 18.887], [0.786, 7.51, 24.68], [5.997, 9.254, 22.713], [2.158, 4.008, 23.198], [2.159, 0.507, 23.199], [6.574, 3.04, 14.922], [4.51, 4.008, 17.311], [2.722, 0.791, 14.461], [3.636, 0.833, 15.15], [3.107, 7.908, 15.924], [3.326, 7.598, 17.028], [2.035, 5.687, 19.066], [9.472, 9.233, 19.092], [6.087, 2.57, 16.93], [9.554, 9.653, 14.517], [5.872, 5.772, 17.128], [10.13, 6.865, 16.298], [6.987, 8.997, 19.025], [5.242, 6.339, 15.233], [7.15, 7.573, 21.098], [7.372, 4.186, 17.399], [0.589, 7.251, 16.819], [7.078, 2.196, 19.029], [9.926, 0.565, 20.783], [6.954, 9.271, 17.677], [7.308, 10.479, 17.431], [2.878, 8.256, 14.857], [0.025, 2.586, 15.597]]}, "structure_after_r2SCAN": {"cell_angstrom": [10.5, 10.5, 30.0], "elements": "Si O O O O O O Si O Si O O Si O Si Si O O O O O O O Si O Si Si Si O Si O O Si O Si O O O Si Si O O O O O O Si Si O O O O O O Si Si O O O O O Si Si O O O O Si O Si O Si Hf O O Hf O O Hf Hf Hf O O Hf O O Hf O O O O O O Hf Hf O O Hf O O O O O O O O Hf O O Hf O O Hf Hf O O Hf O O O O O O Hf O Hf O O O Hf O O O Hf Hf Hf Hf O O O O O Hf Hf O O O C C O O O Lu C Lu C O O O O O O O C O O C", "tags": "11101010101011101001100101010110001111101001011000011100110100110100000121111222111222112121221211121112111222122122121122212111121221212121222211111111111111111111111", "positions_angstrom": [[6.957, 3.763, 13.315], [2.332, 10.3, 11.415], [5.065, 10.019, 18.744], [4.388, 4.452, 6.153], [2.428, 7.611, 11.643], [7.135, 4.186, 6.086], [2.066, 2.415, 11.873], [8.097, 5.47, 6.462], [6.666, 2.624, 12.193], [2.338, 1.19, 5.897], [6.316, 1.341, 9.913], [5.652, 2.505, 7.53], [5.542, 7.35, 9.697], [6.967, 6.593, 9.924], [9.075, 4.775, 11.639], [0.326, 8.301, 8.522], [8.104, 8.611, 11.673], [5.387, 7.601, 8.131], [7.51, 8.94, 7.064], [6.502, 10.466, 12.241], [3.866, 6.069, 12.949], [2.685, 3.723, 7.865], [7.8, 0.941, 7.655], [1.39, 3.621, 11.009], [9.202, 10.196, 5.509], [6.01, 1.331, 11.53], [0.176, 9.542, 5.84], [3.238, 6.232, 11.473], [9.549, 5.746, 5.761], [3.004, 1.261, 11.216], [9.427, 6.36, 11.556], [5.148, 8.707, 5.869], [6.307, 1.23, 8.302], [0.181, 9.492, 7.454], [1.651, 8.879, 11.068], [6.177, 5.138, 12.952], [9.537, 8.086, 9.485], [4.343, 6.459, 10.305], [7.372, 5.202, 9.205], [5.132, 10.328, 6.125], [8.5, 4.262, 13.064], [1.743, 5.409, 5.925], [5.978, 4.854, 8.367], [2.344, 4.943, 11.033], [0.517, 6.892, 7.732], [3.284, 1.632, 9.649], [5.368, 6.428, 13.494], [0.481, 6.482, 6.158], [0.49, 7.967, 5.372], [2.345, 2.781, 5.44], [3.814, 0.568, 5.58], [5.695, 8.777, 10.446], [1.581, 8.695, 9.456], [10.469, 3.996, 11.591], [2.765, 4.144, 6.295], [6.256, 7.944, 6.8], [8.073, 4.358, 10.404], [5.894, 7.826, 12.828], [8.501, 5.274, 8.037], [4.436, 1.344, 11.904], [6.557, 0.323, 5.462], [7.849, 10.387, 6.393], [6.539, 8.912, 11.835], [0.161, 8.762, 11.711], [1.267, 0.123, 5.268], [1.085, 2.93, 9.557], [5.297, 0.058, 7.751], [2.272, 2.344, 8.611], [1.971, 1.234, 7.481], [5.749, 4.013, 6.976], [7.004, 6.656, 6.181], [9.402, 7.914, 11.097], [10.748, 2.997, 23.941], [9.643, 2.511, 15.644], [7.891, 4.814, 20.62], [1.31, 6.418, 20.203], [2.639, 1.259, 20.702], [4.35, 4.746, 24.367], [2.908, 8.245, 22.846], [5.499, 6.494, 23.934], [4.004, 4.76, 18.723], [4.079, 1.397, 16.466], [5.385, 4.726, 20.199], [10.747, 6.496, 23.949], [6.748, 6.495, 22.349], [6.79, 1.244, 24.315], [1.309, 3.087, 20.176], [2.773, 3.03, 18.71], [9.599, 8.248, 24.376], [2.564, 10.027, 18.755], [9.602, 1.253, 24.376], [5.238, 6.776, 18.575], [9.6, 4.745, 24.371], [5.497, 9.992, 23.939], [1.211, 10.024, 20.239], [1.498, 9.99, 22.364], [9.105, 10.965, 13.579], [9.072, 4.798, 18.86], [7.071, 9.333, 16.438], [1.542, 4.748, 24.314], [5.323, 8.254, 20.574], [0.372, 4.458, 15.396], [2.652, 8.254, 20.677], [4.026, 9.993, 22.552], [10.362, 3.022, 18.57], [9.344, 7.213, 15.312], [3.881, 8.297, 19.068], [9.278, 2.998, 22.552], [1.542, 1.246, 24.314], [8.164, 8.247, 22.842], [10.346, 6.538, 18.633], [4.35, 8.244, 24.366], [10.749, 9.996, 23.951], [6.491, 6.532, 20.251], [9.277, 9.999, 22.565], [4.022, 6.495, 22.55], [9.246, 1.376, 19.004], [1.505, 2.996, 22.358], [5.32, 1.205, 20.656], [7.905, 1.127, 20.585], [1.496, 6.499, 22.362], [4.029, 2.994, 22.557], [6.791, 4.751, 24.314], [6.481, 2.931, 20.262], [4.351, 1.243, 24.37], [6.423, 9.972, 20.298], [2.648, 4.744, 20.686], [7.83, 6.66, 18.734], [10.672, 8.216, 20.554], [8.165, 1.248, 22.848], [10.625, 4.748, 20.378], [9.276, 6.498, 22.561], [6.79, 8.241, 24.31], [9.255, 8.18, 19.169], [8.162, 4.748, 22.842], [3.917, 1.204, 19.123], [5.497, 2.995, 23.946], [0.488, 10.151, 14.668], [6.751, 3.001, 22.364], [5.337, 2.59, 18.596], [1.541, 8.247, 24.324], [6.751, 9.991, 22.357], [2.912, 4.744, 22.841], [2.914, 1.244, 22.843], [6.663, 3.211, 14.777], [5.174, 4.64, 17.112], [2.501, 2.037, 14.872], [3.289, 1.721, 15.657], [3.708, 8.733, 15.619], [3.771, 8.321, 16.711], [2.741, 6.447, 18.733], [10.167, 9.994, 18.743], [6.706, 3.071, 16.824], [10.047, 10.558, 14.112], [6.49, 6.313, 16.82], [10.491, 7.285, 15.486], [7.632, 9.547, 18.582], [5.497, 6.657, 15.059], [7.91, 8.281, 20.724], [8.027, 4.759, 17.04], [1.133, 7.371, 15.671], [7.887, 2.972, 18.828], [10.657, 1.32, 20.451], [7.458, 10.058, 17.33], [7.796, 11.316, 17.285], [3.616, 9.177, 14.563], [-0.255, 3.494, 15.508]]}, "run_times": ["melt and quench of 2 cells with the learned potential PET-MAD, 64 runs (167 atoms): 2,391 to 5,762 s each on 4 vCPUs (AMD EPYC, Intel Xeon).", "r²SCAN relaxation, 122 runs (167 atoms): 195 to 1,183 s each on 16 vCPUs (AMD EPYC, Intel Xeon).", "HSE06 single point, 4 runs (167 atoms): 502 to 599 s each on 16 vCPUs (AMD EPYC).", "r²SCAN relaxation (167 atoms): 534 s on 16 vCPUs (AMD EPYC)."]}